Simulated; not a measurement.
{"formula": "CaNi3(CO3)4", "space_group": "R32", "property": "electric field gradients and quadrupole couplings", "method": {"name": "r²SCAN+U (U = 2.4 eV on Ni)", "program": "our DFT code", "known_error": "In our tests on 74 crystals, none a known magnet or with a U, 83 quadrupole couplings lay typically 10% from the measured ones, but small ones can be far off, and in four salts with nearly degenerate d orbitals Fe's Mössbauer splittings were mostly 1.6 to 3 times too large."}, "notes": ["The gradients are for atoms at rest. Vzz is the tensor's principal value of largest size. A coupling is the size of eQVzz/h, for the isotope's tabulated quadrupole moment Q (Stone, IAEA, INDC(NDS)-0833, 2021). A site's number counts its element's sites in the structure's order.", "The gradient at Ni is less sure than the known error says. In our repeats of gradients over 0.3 × 10²¹ V/m² that passed our other checks, our DFT code's and VASP's sizes differed by over a quarter at 17 of 48 sites of Ni and 12 of 44 of Ir, against 4% of all others.", "The gradients are those of the magnetic state, whose order, uneven filling of the orbitals or slight distortion can give a site a gradient or an asymmetry that the structure's symmetry forbids. Where it makes a site's atoms differ, the largest is given. An NQR line leaves out the hyperfine field of that order, which would split it.", "The remaining notes are on the crystal's structure and ground state.", "In our tests on oxides of divalent Mn or Ni, the gap in r²SCAN with a U was mostly too narrow, by up to 1.8 eV.", "r²SCAN+U can choose the wrong magnetic order, or give one to a crystal that really has none."], "caution": "Some of these results are doubtful; see the notes after them.", "structure": {"cell": {"a": 9.466, "c": 7.713}, "sites": [["Ca", "3a", 0, 0, 0], ["Ni", "9d", 0.5435, 0, 0], ["C", "3b", 0, 0, 0.5], ["C", "9e", 0.4547, 0, 0.5], ["O", "9e", 0.5913, 0, 0.5], ["O", "9e", 0.8643, 0, 0.5], ["O", "18f", 0.0109, 0.2078, 0.1823]], "relaxed_in": "r²SCAN+U (U = 2.4 eV on Ni)", "starting_structure": "a calculated one from the Open Quantum Materials Database"}, "values": {"sites": {"Ca": {"Vzz_1e21_V_per_m2": -1.93, "asymmetry": 0.0, "isotope": "43Ca", "quadrupole_coupling_size_MHz": 1.91, "highest_NQR_line_MHz": 0.409}, "Ni": {"Vzz_1e21_V_per_m2": 0.69, "asymmetry": 0.07, "isotope": "61Ni", "quadrupole_coupling_size_MHz": 2.72, "highest_NQR_line_MHz": 1.36}, "C1": {"Vzz_1e21_V_per_m2": 2.91, "asymmetry": 0.0}, "C2": {"Vzz_1e21_V_per_m2": 2.94, "asymmetry": 0.08}, "O1": {"Vzz_1e21_V_per_m2": 12.2, "asymmetry": 0.87, "Vzz_axis": "at right angles to c (towards a neighbouring C)", "isotope": "17O", "quadrupole_coupling_size_MHz": 7.55, "highest_NQR_line_MHz": 2.04}, "O2": {"Vzz_1e21_V_per_m2": -13.1, "asymmetry": 0.92, "Vzz_axis": "at 90° to its shortest bond (to C)", "isotope": "17O", "quadrupole_coupling_size_MHz": 8.11, "highest_NQR_line_MHz": 2.17}, "O3": {"Vzz_1e21_V_per_m2": 12.5, "asymmetry": 0.91, "Vzz_axis": "towards a neighbouring C", "isotope": "17O", "quadrupole_coupling_size_MHz": 7.76, "highest_NQR_line_MHz": 2.08}}}, "ground_state": {"method": "r²SCAN+U", "program": "our DFT code", "energy_above_hull_meV_per_atom": 22, "magnetic_order": "ferrimagnetic", "kind_of_order_is_decided_in_this_method": false}, "notes_on_the_results": {"notes": ["By Löwdin's projections, O1's p orbital along the axis of Vzz holds 1.45 electrons, and the two across it 1.75 each on average; O2's p orbital along the axis of Vzz holds 1.84 electrons, and the two across it 1.56 each on average; O3's p orbital along the axis of Vzz holds 1.45 electrons, and the two across it 1.74 each on average. These counts move charge from anions to cations, so they compare only between sites with like neighbours, and to about 0.03 electron. In our tests such counts followed large changes of a gradient, but not always those of about 10%.", "Where the asymmetry is near 1, Vzz's sign and axis say little.", "The remaining notes are on the crystal's structure and ground state.", "The magnetic order is undecided, since the lowest states are too close to rank with confidence.", "The gap depends on the order: in r²SCAN+U and on the same k-points, another state, with opposed spins and no net moment, has a gap that is 0.20 eV wider."]}, "run_times": {"this_property": ["Our DFT code, r²SCAN+U single point with electric field gradients (20 atoms, 6×6×6 k-mesh, spin-polarised): 65 s on 16 vCPUs (AMD EPYC).", "Our DFT code, r²SCAN+U single point (20 atoms, 6×6×6 k-mesh, spin-polarised): 72 s on 16 vCPUs (AMD EPYC).", "Together these used 37 vCPU-minutes."]}}